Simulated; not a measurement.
{"material": "amorphous B₃₉N₂₇H₂₃Si₁₁ at 2.801 g/cm³", "family": "covalent amorphous films", "design": {"base": "B", "second": "H", "second_percent": 23, "third": "Si", "third_percent": 11, "fourth": "N", "fourth_percent": 27, "packing": 105}, "nominal_atomic_percent": {"B": 39.0, "H": 23.0, "N": 27.0, "Si": 11.0}, "method": "One cell of this glass, which learned potentials quenched from the melt and DFT then relaxed. One cell's values scatter about the glass's. Springs hindered gas molecules from forming while it was hot, and where there is Si they also hinder any O from bonding to C or H. The density is an input. So fast a quench leaves far more dangling bonds than a real film has, and the composition may really crystallise or unmix. VASP then calculated the cells in r²SCAN+rVV10 at one k-point, without spin. A learned potential proposes how the ions follow a strain or a field, and directions in which it slides are pinned. That can leave one cell's modulus a fifth too high. The moduli are Voigt's averages, an upper bound. Neighbours are counted within 0.4 Å of the sum of their covalent radii but not across four-membered rings, and their means are over the atoms other than hydrogen. The mean bond length averages each kind of bond's median, and leaves out bonds to hydrogen. The formation energy is from the elements' crystals and molecules, with no correction. The electrons' responses are plain r²SCAN's. The spectrum is of independent electrons on a finer mesh, with the empty bands raised by HSE06's shift. The index is at 633 nm, from ε∞ in a finite field, with that spectrum's dispersion.", "check_against_measurements": {"summary": "Against measurements on deposited films, at their measured densities, this method's mean error, and its root-mean-square error in a change, were: Young's modulus 15% high and 31% (9 cases, and 4 with no value); index 31% high and 76% (10 cases, and 7 with no value); dielectric constant κ 4% low and 23% (13 cases, and 1 with no value). Over amorphous materials of all sorts, they were 1% high and 2% for 50 bond lengths, and 1% high and 13% for 53 coordination numbers. The index did no better than predicting no change. No formation energy or thermal conductivity was compared.", "properties": {"Young's modulus": {"bar": "missed, with an error in a change of 31%, against a bar of 22% and 143% for predicting no change", "least_change_taken_as_resolved": "37%"}, "dielectric constant κ": {"bar": "missed, with an error in a change of 23%, against a bar of 15% and 40% for predicting no change", "least_change_taken_as_resolved": "27%"}, "mean bond length": {"bar": "missed, with an error in a change of 2.7% among films, against a bar of 2% and 22% for predicting no change", "least_change_taken_as_resolved": "4%"}, "mean coordination number": {"bar": "missed, with an error in a change of 13% (15% among films), against a bar of 10% and 69% for predicting no change", "least_change_taken_as_resolved": "17%"}}, "failed": {"refractive index": "an error in a change of 76%, against a bar of 3.5% and 18% for predicting no change"}}, "atoms_in_the_cell": {"B": 47, "H": 28, "N": 33, "Si": 13}, "density_g_per_cm3": 2.801, "youngs_modulus_gpa": 358.963, "mean_coordination": 4.323, "mean_bond_length_angstrom": 1.708, "formation_energy_ev_per_atom": -0.324, "pressure_gpa": 15.115, "bulk_modulus_gpa": 221.897, "shear_modulus_gpa": 145.875, "hse06_gap_between_levels_at_gamma_ev": 1.809, "failures": ["It gave no response to a field. Its ε∞ was very uneven or far too large, as a level in the gap can make it, and is left out."], "structure_from_the_learned_potential": {"cubic_cell_side_angstrom": 9.316, "positions_angstrom": {"B": [[4.647, 0.089, 2.476], [3.183, 6.179, 1.873], [5.231, 0.38, 7.973], [1.597, 6.416, 5.744], [4.598, 1.912, 3.141], [0.014, 0.617, 3.856], [6.826, 3.621, 1.084], [1.138, 6.539, 8.134], [3.155, 1.171, 5.968], [4.621, 1.503, 1.485], [7.224, 9.208, 6.72], [4.021, 0.034, 0.811], [8.116, 7.993, 1.499], [9.113, 3.447, 5.023], [3.017, 1.572, 0.723], [7.588, 4.724, 4.083], [9.271, 2.815, 0.45], [4.369, 7.312, 3.527], [6.258, 1.986, 0.904], [6.873, 6.935, 4.001], [3.697, 0.026, 7.235], [4.413, 1.854, 5.003], [9.089, 7.986, 7.061], [8.55, 5.471, 6.698], [9.287, 7.398, 3.915], [1.437, 8.92, 5.468], [1.564, 4.752, 0.626], [2.223, 2.207, 7.023], [2.467, 4.026, 4.996], [3.522, 2.728, 1.952], [7.672, 7.687, 6.107], [1.796, 1.335, 1.963], [8.569, 4.92, 9.052], [4.827, 0.603, 6.069], [8.984, 0.935, 2.227], [0.748, 6.348, 1.565], [6.112, 8.771, 3.035], [8.569, 0.876, 6.071], [4.005, 5.755, 5.865], [5.65, 5.471, 2.37], [2.283, 2.391, 8.77], [6.154, 2.422, 2.492], [3.294, 2.868, 5.908], [3.208, 7.769, 7.016], [8.157, 2.963, 7.384], [6.968, 2.976, 3.782], [3.181, 3.435, 7.604]], "H": [[8.439, 0.372, 4.862], [8.288, 6.27, 2.473], [5.0, 7.333, 1.511], [2.92, 7.645, 4.979], [4.917, 4.665, 3.108], [6.786, 8.11, 2.191], [5.65, 7.186, 8.947], [2.64, 4.485, 7.604], [3.413, 4.116, 4.013], [7.665, 5.896, 9.211], [3.25, 0.555, 8.2], [4.87, 9.062, 9.245], [3.184, 5.85, 9.067], [3.664, 9.205, 4.222], [3.798, 6.516, 4.181], [0.845, 6.5, 4.374], [2.763, 3.395, 2.577], [1.214, 2.698, 6.617], [1.208, 9.179, 9.143], [9.221, 5.405, 4.814], [0.606, 1.538, 4.281], [7.524, 7.437, 0.651], [6.626, 5.917, 6.187], [2.154, 1.487, 3.127], [2.878, 5.567, 2.827], [2.247, 0.609, 5.205], [8.889, 8.024, 8.245], [0.96, 3.823, 8.283]], "N": [[8.304, 3.52, 3.625], [2.019, 7.311, 1.655], [0.823, 8.677, 4.061], [5.685, 7.749, 4.128], [2.403, 7.215, 8.21], [0.498, 0.002, 6.599], [1.001, 4.93, 1.986], [5.847, 4.784, 1.055], [1.241, 3.456, 9.202], [6.838, 5.7, 3.299], [8.495, 4.877, 5.309], [1.174, 3.584, 4.423], [6.577, 2.837, 7.22], [8.204, 3.871, 0.731], [4.482, 3.545, 8.359], [6.71, 9.281, 8.089], [8.958, 7.049, 2.366], [8.52, 0.007, 1.198], [8.593, 4.374, 7.682], [2.602, 5.394, 5.597], [4.424, 6.972, 6.538], [8.543, 2.387, 5.994], [3.58, 8.67, 3.354], [5.089, 4.777, 5.688], [4.628, 6.65, 2.176], [8.028, 7.424, 4.662], [3.054, 5.288, 0.607], [0.54, 5.881, 0.005], [7.27, 6.391, 6.835], [8.776, 1.867, 8.549], [2.267, 7.74, 5.749], [0.431, 2.153, 1.792], [0.472, 6.471, 6.805]], "Si": [[0.976, 1.008, 8.01], [4.965, 3.62, 4.37], [7.549, 0.803, 0.022], [5.515, 2.157, 8.503], [5.493, 8.17, 5.82], [1.959, 8.811, 2.674], [4.276, 4.05, 0.719], [7.139, 0.991, 3.505], [2.514, 8.285, 0.224], [6.375, 6.035, 8.426], [5.595, 4.321, 7.26], [6.555, 1.907, 5.631], [0.539, 3.61, 2.86]]}}, "structure_relaxed_by_dft": {"cubic_cell_side_angstrom": 9.316, "positions_angstrom": {"B": [[4.618, 0.088, 2.536], [3.175, 6.161, 1.876], [5.248, 0.635, 7.715], [1.64, 6.426, 5.863], [4.669, 1.887, 3.103], [9.254, 0.597, 3.925], [6.815, 3.621, 1.109], [1.11, 6.596, 8.184], [3.134, 1.174, 5.979], [4.571, 1.428, 1.409], [7.109, 9.315, 6.613], [4.095, 9.257, 0.837], [8.089, 7.962, 1.505], [9.158, 3.461, 5.028], [2.981, 1.466, 0.729], [7.589, 4.69, 4.129], [9.26, 2.797, 0.463], [4.341, 7.287, 3.546], [6.192, 1.961, 0.884], [6.869, 6.892, 4.022], [3.777, 0.063, 7.109], [4.422, 1.854, 4.942], [9.076, 8.007, 7.043], [8.578, 5.485, 6.705], [9.273, 7.36, 3.926], [1.432, 8.917, 5.482], [1.565, 4.735, 0.632], [2.263, 2.205, 7.046], [2.496, 4.02, 4.987], [3.641, 2.782, 1.887], [7.697, 7.719, 6.107], [1.706, 1.182, 1.895], [8.585, 4.908, 9.065], [4.959, 0.607, 6.008], [9.021, 0.863, 2.218], [0.727, 6.312, 1.599], [6.066, 8.734, 3.09], [8.594, 0.94, 5.979], [3.979, 5.769, 5.905], [5.677, 5.472, 2.374], [2.303, 2.363, 8.792], [6.217, 2.511, 2.45], [3.313, 2.845, 5.865], [3.208, 7.821, 7.074], [8.182, 3.002, 7.353], [6.967, 3.006, 3.789], [3.164, 3.456, 7.628]], "H": [[8.303, 0.384, 4.779], [8.249, 6.255, 2.507], [4.985, 7.326, 1.536], [2.925, 7.647, 5.019], [4.932, 4.648, 3.077], [6.758, 8.088, 2.247], [5.67, 7.191, 8.956], [2.572, 4.485, 7.629], [3.356, 4.201, 3.94], [7.716, 5.93, 9.226], [3.939, 0.583, 8.221], [4.942, 8.874, 0.094], [3.14, 5.903, 9.061], [3.64, 9.153, 4.295], [3.753, 6.489, 4.195], [0.82, 6.47, 4.289], [2.677, 3.168, 2.46], [1.218, 2.703, 6.707], [1.149, 9.205, 9.078], [9.242, 5.455, 4.81], [0.581, 1.525, 4.254], [7.466, 7.389, 0.685], [6.651, 5.944, 6.195], [2.173, 1.326, 3.047], [2.893, 5.492, 2.802], [2.241, 0.642, 5.169], [8.857, 8.057, 8.234], [0.939, 3.789, 8.3]], "N": [[8.343, 3.494, 3.654], [2.001, 7.279, 1.719], [0.782, 8.657, 4.118], [5.658, 7.691, 4.167], [2.365, 7.312, 8.269], [0.473, 0.038, 6.572], [1.014, 4.902, 1.994], [5.88, 4.845, 1.027], [1.243, 3.425, 9.216], [6.846, 5.659, 3.323], [8.545, 4.896, 5.319], [1.215, 3.566, 4.419], [6.611, 2.939, 7.157], [8.204, 3.864, 0.743], [4.48, 3.664, 8.32], [6.644, 0.018, 8.026], [8.927, 7.031, 2.379], [8.453, 9.295, 1.188], [8.629, 4.393, 7.692], [2.592, 5.4, 5.624], [4.415, 6.955, 6.622], [8.615, 2.422, 6.004], [3.551, 8.651, 3.408], [5.058, 4.824, 5.657], [4.617, 6.636, 2.199], [8.013, 7.398, 4.665], [3.045, 5.317, 0.588], [0.536, 5.887, 0.031], [7.29, 6.415, 6.847], [8.753, 1.868, 8.558], [2.276, 7.755, 5.791], [0.424, 2.1, 1.779], [0.482, 6.508, 6.833]], "Si": [[0.923, 1.011, 8.006], [4.835, 3.654, 4.346], [7.489, 0.794, 9.31], [5.549, 2.293, 8.489], [5.498, 8.118, 5.857], [1.911, 8.772, 2.747], [4.313, 4.128, 0.705], [7.035, 1.019, 3.378], [2.515, 8.314, 0.336], [6.428, 6.053, 8.455], [5.616, 4.392, 7.207], [6.489, 1.909, 5.629], [0.568, 3.566, 2.857]]}}, "run_times": ["melt and quenches on learned NEPs in LAMMPS, and an anneal on PET-MAD-S 1.6, 6 runs (117 to 121 atoms): 8,454 to 11,033 s each on 4 vCPUs (AMD EPYC).", "r²SCAN+rVV10 relaxation in VASP, 6 runs (117 to 121 atoms): 409 to 800 s each on 16 vCPUs (AMD EPYC).", "r²SCAN response to a field in VASP, 4 runs (117 to 121 atoms): 356 to 516 s each on 16 vCPUs (AMD EPYC, Intel Xeon).", "r²SCAN+rVV10 force constants in VASP, 4 runs (117 to 121 atoms): 574 to 893 s each on 16 vCPUs (AMD EPYC, Intel Xeon).", "r²SCAN+rVV10 elastic constants in VASP, 6 runs (117 to 121 atoms): 641 to 1,327 s each on 16 vCPUs (AMD EPYC, Intel Xeon).", "HSE06 levels in VASP, 4 runs (117 to 121 atoms): 57 to 76 s each on 16 vCPUs (AMD EPYC, Intel Xeon).", "r²SCAN optical spectrum in VASP, 4 runs (117 to 121 atoms): 239 to 304 s each on 16 vCPUs (AMD EPYC)."]}